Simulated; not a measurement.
{"formula": "Co3O4", "space_group": "Fd-3m", "property": "the optical frequencies, with the atoms that move in each", "method": {"name": "lattice dynamics at Γ, starting from the crystal as relaxed in B3LYP", "program": "our DFT code", "run_in": "B3LYP", "as_run": ["Our DFT code calculated the vibrations at Γ by perturbation theory in B3LYP, for the relaxed crystal, in its magnetic order and averaged over that order's domains. The force constants come from a coarser k-mesh than usual, on which soft polar vibrations come out too soft."], "in_general": "The harmonic frequencies at the zone centre of the primitive cell are calculated in the ground state's own method and magnetic order, for a metal or an insulator. They leave out the longitudinal shift, anharmonicity and the rest of the zone, so they can't show that a crystal is stable. Against 15 or more crystals' measurements, r²SCAN's and HSE06's highest frequency was typically 2 or 3% off, more if soft. Our DFT code gives the force constants, or VASP the forces on displaced atoms, from which our own scripts take them. The scripts impose the crystal's symmetry and the acoustic sum rule, and find the modes."}, "notes": ["Our DFT code calculated the vibrations at Γ by perturbation theory in B3LYP, for the relaxed crystal, in its magnetic order and averaged over that order's domains. The force constants come from a coarser k-mesh than usual, on which soft polar vibrations come out too soft."], "structure": {"origin_choice": 2, "cell": {"a": 8.135}, "sites": [["Co", "8a", 0.125, 0.125, 0.125], ["Co", "16d", 0.5, 0.5, 0.5], ["O", "32e", 0.2643, 0.2643, 0.2643]], "relaxed_in": "B3LYP", "starting_structure": "a measured one from the Crystallography Open Database"}, "values": {"lowest_optical_vibration_at_Γ_in_cm⁻¹": 202, "highest_vibration_at_Γ_without_the_longitudinal_shift_in_cm⁻¹": 715}, "notes_on_the_results": {"notes": ["Optical vibrations at Γ in cm⁻¹, each with the element that has the largest share of its kinetic energy: 202 (×3, 93% Co), 224 (×3, 90% Co), 250 (×3, 78% Co), 367 (×2, 100% Co), 397 (×3, 93% Co), 466 (×3, 100% O), 479 (100% Co), 502 (×2, 100% O), 518 (×3, 78% O), 525 (×2, 100% O), 534 (×3, 95% O), 554 (×3, 72% O), 629 (×3, 98% O), 655 (×3, 84% O), 689 (100% O), 715 (100% O). In a polar crystal these are the transverse frequencies.", "Each element's frequency in cm⁻¹, if one of its atoms moved in every primitive cell, all in step, with the other atoms held, as a root mean square over sites and directions: Co 336 and O 546. The root mean square of all the frequencies at Γ, with the three acoustic ones as zero, is 467 cm⁻¹."]}, "run_times": {"this_calculation": ["Our DFT code, B3LYP DFPT Γ-point phonons with their ground state (28 atoms, 16 k-points, spin-polarised): 61 min on 32 vCPUs (Intel Xeon)."]}}